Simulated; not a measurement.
{"formula": "Fe2CrAl", "space_group": "P4/mmm", "property": "magnetic ground state among collinear orders", "method": {"name": "r²SCAN", "program": "dft", "known_error": "On metals of V to Ni other than oxides and halides in our tests, it told rightly whether a magnet has a net moment or is an antiferromagnet in 82 of 96, made strong magnets' net moments 14% too large on average, and gave moments to 13 of 22 that have no magnetic order. Its competing phases and elements may have used any of our builds. Put on one zero, their energies agreed within 0.13 meV per atom in nine of ten, but about one magnetic run in fifty ended in another state."}, "notes": ["The moments are spins alone, and a site's is that within a sphere whose radius is about 0.4 of its atom's shortest bond.", "r²SCAN puts the magnetic metals Cr, Fe and Co too low in energy beside many of their compounds, so one that has been made can seem unstable, most of all where that element is among its competing phases.", "Plain r²SCAN's moments in the antiferromagnetic metals that we tested were about right where the measured ones are large, but 1 to 2 μB too high where those are about 2 μB or less. Plain r²SCAN also gives moments, small or large, to many metals that have no magnetic order."], "caution": "Some of these results are doubtful; see the notes after them.", "structure": {"cell": {"a": 2.891, "c": 5.744}, "sites": [["Fe", "2g", 0, 0, 0.234], ["Cr", "1c", 0.5, 0.5, 0], ["Al", "1d", 0.5, 0.5, 0.5]], "relaxed_in": "r²SCAN", "starting_structure": "a calculated one from the Materials Project"}, "values": {"magnetic_order": "antiferromagnetic", "kind_of_order_is_decided_in_this_method": false, "net_moment_μB_per_formula_unit": 0.0, "site_moments_μB": {"Fe": [2.36, -2.36]}, "list_of_orders": [{"order": "the ground state's order (spins opposed in none of the Fe–Fe pairs at 2.69 Å, all at 2.89 Å and none at 3.06 Å)", "energy_meV_per_magnetic_atom": -152}, {"order": "spins opposed in half of the Cr–Fe pairs at 2.45 Å, all of the Fe–Fe pairs at 2.69 Å, all at 2.89 Å and all at 3.06 Å (0.4 μB on Cr)", "energy_meV_per_magnetic_atom": -64}, {"order": "spins opposed in half of the Cr–Fe pairs at 2.45 Å, none of the Fe–Fe pairs at 2.69 Å, all at 2.89 Å and all at 3.06 Å (1.6 μB on Fe and 0.5 μB on Cr)", "energy_meV_per_magnetic_atom": -46}, {"order": "parallel spins on Fe with Cr opposed (0.4 μB on Cr)", "energy_meV_per_magnetic_atom": 0}, {"order": "spins opposed in all of the Cr–Fe pairs at 2.45 Å, none of the Fe–Fe pairs at 2.69 Å, none at 2.89 Å and all at 3.06 Å (0.3 μB on Cr)", "energy_meV_per_magnetic_atom": 7.0}]}, "measured": ["Measured on Fe2CrAl (L2_1, Fm-3m): saturation moment per atom 0.417 μB.", "Measured on Fe2CrAl (L21, Fm-3m): saturation moment per atom 0.417 μB (4.2 K).", "Measured on Fe2CrAl (Fm-3m): saturation moment per atom 0.3952 μB (2 K, SQUID)."], "ground_state": {"method": "r²SCAN", "program": "dft", "energy_above_hull_meV_per_atom": 221}, "notes_on_the_results": {"notes": ["By their coarse meshes of k-points, the list's energies can be several meV off.", "Another structure of this formula, one from the Materials Project in space group Fm-3m, lies 43 meV per atom below the crystal.", "The magnetic order is undecided, since the lowest states are too close to rank with confidence. One of them has a net moment of 0.6 μB per formula unit, and the values are for another. Spins are parallel out to 2.69 Å, and opposed in all of the Fe–Fe pairs at 2.89 Å and in none at 3.06 Å. The spins form alternating (110) layers, 2.0 Å apart.", "This is the lowest state found from 27 collinear starts. The list's distances and energies, per Fe, are from rougher runs with fewer k-points, on one structure close to the final one. With the two compared states relaxed and with the full k-points, this state lies 79 meV per Fe below parallel spins. The list leaves out further states, from −39 up."]}}